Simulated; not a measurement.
{"formula": "MnInTaO6", "space_group": "P4_2nm", "property": "effective masses", "method": {"name": "r²SCAN+U without spin–orbit coupling or phonons, as the bare bands' conductivity masses, averaged over each edge's carriers at 300 K", "program": "The DFT code and BoltzTraP2 26.3.1", "known_error": "We have no test on magnets, whose masses depend strongly on the functional and the U."}, "notes": ["A carrier's mass is the harmonic mean over directions.", "The distance to the next band is the least at one k-point, among the states within 0.1 eV of the edge.", "The moments are held in their order, which a real crystal may have lost at 300 K. Another order, even of nearly the same energy, can halve or double a heavy mass.", "These masses can depend strongly on the U, and with the same U two codes differed by a quarter in one of our tests. Real carriers in such a crystal may hop as small polarons, which are left out.", "The remaining notes are on the crystal's structure and ground state.", "In our tests on oxides, the gap in r²SCAN with a U missed measured ones by 0.5 eV on average, and was about as often too wide as too narrow.", "r²SCAN+U can choose the wrong magnetic order, or give one to a crystal that really has none."], "values": {"electron_mass_mₑ": 1.6, "electron_masses_by_direction_mₑ": {"in the ab plane": 1.2, "along c": 4.8}, "electron_density_of_states_mass_mₑ": 1.7, "effective_density_of_conduction_states_at_300_K_per_cm3": 5.6e+19, "distance_to_the_next_conduction_band_of_its_spin_eV": 0.03, "hole_mass_mₑ": 1.9, "hole_masses_by_direction_mₑ": {"in the ab plane": 1.8, "along c": 2.2}, "hole_density_of_states_mass_mₑ": 1.8, "effective_density_of_valence_states_at_300_K_per_cm3": 6.2e+19, "distance_to_the_next_valence_band_of_its_spin_eV": 0.24}, "structure": {"cell": {"a": 4.682, "c": 9.207}, "sites": [["Mn", "2a", 0, 0, 0], ["In", "2a", 0, 0, 0.3323], ["Ta", "2a", 0, 0, 0.6637], ["O", "4c", 0.1802, 0.1802, 0.8382], ["O", "4c", 0.1996, 0.1996, 0.1505], ["O", "4c", 0.2125, 0.2125, 0.5139]], "relaxed_in": "r²SCAN+U (U = 1.7 eV on Mn)", "starting_structure": "a calculated one from the Alexandria database"}, "ground_state": {"method": "r²SCAN+U", "program": "dft", "energy_above_hull_meV_per_atom": 62, "magnetic_order": "antiferromagnetic"}, "notes_on_the_results": {"notes": ["The magnetic cell is twice as large as the crystal's primitive cell. That folds the bands, so the next band can be the same one, brought from another wavevector."]}, "run_times": {"this_property": ["r²SCAN+U single point with band energies, 5 runs (36 atoms, 100 k-points, spin-polarised): from 41 s (bands at 20 k-points) to 4.6 min (bands at 320 k-points) on 16 vCPUs (AMD EPYC), summing to 12 min.", "BoltzTraP2, band interpolation and Boltzmann transport (36 atoms, 12 bands, 137 irreducible k-points): 6 s on 4 vCPUs (Intel Xeon).", "Together these used 3.3 vCPU-hours."]}}